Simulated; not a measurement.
{"formula": "Ag2SO4", "space_group": "Fddd", "property": "vacancy", "of": {"defect": "S vacancy", "charge": 0}, "method": {"name": "r²SCAN supercell, relaxed in a fixed cell", "program": "dft", "known_error": "In 25 pure metals the vacancy's energy was 0.3 eV from the measured one on average and up to 1.1 eV off, and five vacancies other than O's in compounds with a gap were 0.2 to 1.1 eV too low; no alloy or metallic compound was checked, and of magnetic compounds only two oxides, whose O vacancies were 0.3 and 0.9 eV too high."}, "notes": ["It is in a supercell of 84 atoms that repeats every 10.5 Å.", "In the compound the chemical potential of S is at most its element's, and wherever it is lower, the vacancy costs less by as much.", "Only the neutral defect was calculated, though in a crystal with a gap a charged one may cost less.", "The remaining notes are on the crystal's structure and ground state.", "r²SCAN puts Cu's and Ag's filled d levels too high, so such a compound's gap is typically 0.8 to 1.5 eV too narrow, and can close."], "caution": "Some of these results are doubtful; see the notes after them.", "structure": {"origin_choice": 2, "cell": {"a": 5.573, "b": 10.963, "c": 12.541}, "sites": [["Ag", "16f", 0.125, 0.4263, 0.125], ["S", "8a", 0.125, 0.125, 0.125], ["O", "32h", 0.0267, 0.2955, 0.4436]], "relaxed_in": "r²SCAN", "starting_structure": "a measured one from the Crystallography Open Database"}, "values": {"formation_energy_with_its_atom_put_in_its_element_eV": 8.87, "the_same_with_no_atom_moved_eV": 13.02, "element_as": "orthorhombic S₈ (space group Fddd)", "change_of_net_moment_muB": 2.0}, "ground_state": {"method": "r²SCAN", "program": "dft", "energy_above_hull_meV_per_atom": 0, "magnetic_order": "none"}, "notes_on_the_results": {"notes": ["Those differ slightly, which adds to the error of any difference between the runs, and can by itself fail a check.", "Relaxing moves the nearest atoms: 4 O by 0.02 Å outwards on average. That counts only the distance from the site, and the whole move is up to 0.79 Å. The distances that shorten by 0.4 Å or more, to under 3.6 Å, are 2 O–O from 2.45 to 1.35 Å, 4 Ag–O from 3.72 to 3.23 Å, 8 Ag–O from 4.31 to 3.42 Å and 2 O–O from 3.57 to 3.16 Å. Further out, 2 Ag move by 0.8 Å.", "The crystal's gap in r²SCAN is 1.69 eV, and the vacancy leaves 4.0 electrons in it, about 0.6 eV above the valence band (from 0.3 to 0.9 eV in this cell), and 1.0 empty states in it, about 1.2 eV above the valence band. Further empty levels lie down to about 0.3 eV under the conduction band.", "A learned potential (PET-OMat) gave DFT its first guess. It also pushed the atoms around this vacancy to look for other minima, and the lowest that it reached in that way led DFT to a higher form. Six further starting structures for DFT had a new bond or two between the vacancy's anions, or one anion moved into the empty site. One of the first kind gave the lowest form. Also relaxed: the same site from a starting structure with bonded anions, 0.10 eV higher (its largest move is Ag's 2.12 Å and its shortest new contact is O–O at 1.27 Å); the same site from a pushed guess, 0.10 eV higher (its largest move is Ag's 1.52 Å and its shortest new contact is O–O at 1.33 Å); the same site from a starting structure with an anion in the empty site, 0.13 eV higher (its largest move is Ag's 1.47 Å and its shortest new contact is O–O at 1.33 Å); the same site from a starting structure with bonded anions, 0.20 eV higher; the same site from the undistorted crystal, 0.55 eV higher; the same site from a starting structure with bonded anions, 0.63 eV higher; the same site from a starting structure with bonded anions, 1.17 eV higher.", "The remaining notes are on the crystal's structure and ground state.", "Its cell's b ends 7% longer than in the measured structure from which it began, which is beyond the usual error."]}, "run_times": {"this_property": ["The learned potential PET-OMat, relaxations of a supercell with a vacancy (83 atoms, 1 defect position): 5.9 min on 16 vCPUs (AMD EPYC).", "r²SCAN relaxation in a fixed cell, 16 runs (8 k-points): from 44 s (84 atoms, 8 steps) to 4.1 min (83 atoms, spin-polarised, 18 steps) on 16 vCPUs, summing to 29 min.", "r²SCAN single point, 28 runs (83 atoms, spin-polarised): from 30 s to 3.4 min (both of those: 8 k-points) on 16 vCPUs (AMD EPYC), summing to 33 min.", "r²SCAN single point, 2 runs (14 atoms): 8 s (48 k-points) and 8 s (96 k-points) on 4 vCPUs (AMD EPYC).", "r²SCAN single point, with its SCF unconverged (83 atoms, 8 k-points, spin-polarised): 13 min on 16 vCPUs (AMD EPYC).", "r²SCAN single point (83 atoms, 8 k-points, spin-polarised): 32 min on 16 vCPUs (AMD EPYC).", "r²SCAN single point (83 atoms, 8 k-points, spin-polarised): 19 min on 32 vCPUs (Intel Xeon).", "Together these used 40 vCPU-hours.", "Its runs, timed or not, include those on the perfect crystal, but not any shared ones behind its element's energy."]}}